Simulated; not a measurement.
{"formula": "Sr(BH4)2", "space_group": "Pbcn", "property": "effective masses", "method": {"name": "r²SCAN without spin–orbit coupling or phonons, as the bare bands' conductivity masses, averaged over each edge's carriers at 300 K", "program": "The DFT code and BoltzTraP2 26.3.1", "known_error": "In our tests against HSE06 with spin–orbit coupling, r²SCAN's mean masses were 8% off for the electrons of 12 semiconductors and 13% off for the holes of nine, which were mostly too light."}, "notes": ["A carrier's mass is the harmonic mean over directions.", "The distance to the next band is the least at one k-point, among the states within 0.1 eV of the edge.", "A density-of-states mass gives the effective density of states at 300 K, and can lie under the conductivity mass where a band isn't parabolic.", "Coordinates of k are in the reciprocal axes of the conventional cell.", "The remaining notes are on the crystal's structure and ground state.", "The gap in r²SCAN is typically 20 to 30% too narrow, by our tests."], "structure": {"cell": {"a": 6.759, "b": 8.523, "c": 7.744}, "sites": [["Sr", "4c", 0, 0.1335, 0.25], ["B", "8d", 0.2105, 0.1529, 0.5765], ["H", "8d", 0.0358, 0.1166, 0.5823], ["H", "8d", 0.2068, 0.3934, 0.2072], ["H", "8d", 0.2079, 0.4044, 0.9513], ["H", "8d", 0.2095, 0.2956, 0.5654]], "relaxed_in": "r²SCAN", "starting_structure": "a calculated one from the Materials Cloud three-dimensional crystals database, as copied in the data set Massive Atomic Diversity"}, "values": {"electron_mass_mₑ": 1.1, "electron_masses_by_direction_mₑ": {"along c": 0.99, "along a": 1.2, "along b": 1.3}, "electron_density_of_states_mass_mₑ": 1.8, "effective_density_of_conduction_states_at_300_K_per_cm3": 5.9e+19, "conduction_bottom_at": "near k = (0, 0, 0.37)", "distance_to_the_next_conduction_band_eV": 0.0, "hole_mass_mₑ": 1.9, "hole_masses_by_direction_mₑ": {"along c": 1.8, "along b": 1.8, "along a": 2.0}, "hole_density_of_states_mass_mₑ": 1.6, "effective_density_of_valence_states_at_300_K_per_cm3": 5.1e+19, "valence_top_at": "Γ", "distance_to_the_next_valence_band_eV": 0.15}, "ground_state": {"method": "r²SCAN", "program": "dft", "energy_above_hull_meV_per_atom": 0, "magnetic_order": "none"}, "run_times": {"this_property": ["r²SCAN single point with band energies, 6 runs (44 atoms, 24 k-points): from 8 s (bands at 30 k-points) to 19 s (bands at 320 k-points) on 16 vCPUs (AMD EPYC), summing to 87 s.", "BoltzTraP2, band interpolation and Boltzmann transport (44 atoms, 12 bands, 615 irreducible k-points): 14 s on 4 vCPUs (AMD EPYC).", "Together these used 24 vCPU-minutes."]}}